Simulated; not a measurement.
{"formula": "NiGa2Al6", "space_group": "Immm", "property": "orbital make-up of the electronic states", "method": {"name": "r²SCAN, with Löwdin's projections of the states", "program": "our DFT code", "known_error": "In our tests on 61 crystals, our DFT code and VASP agreed within 0.05 eV on a centre and 1 point on a share nine times in ten, but another choice of orbitals often changes a share by 10 to 60% of itself, and typically moves a centre by 0.1 eV, or by 0.3 for an early metal's d and 0.7 for a metal's p."}, "notes": ["Our DFT code projects the states on free atoms' orbitals, made orthogonal by Löwdin's method, and our own script averages over energy, so counts and shares are approximate.", "A shell's centre is the mean energy of the middle 80% of its filled states, over all its element's atoms, and its marks are the means around their 10% and 90% points. Its count includes its share of the bonds, so a formally empty shell has one too.", "Energies are from the Fermi level, and states are counted down to −12 eV, or −17 for Ga 4s, Ga 4p and Al 3p. A shell may have gaps between its marks, so its centre is a mean and needn't be a level. Weight in a distant band can pull a mark far out, and the centre too.", "Densities of states are of both spins, and are converged to about 5%, except beside narrow peaks and in dips. Those at the Fermi level are averaged over about 0.1 eV, so beside a steep edge they take in its tail.", "The rest of the states lies in shells that aren't named, such as most elements' outer s, or in no orbital, as between the atoms. Most metals' empty p shells aren't projected on, so their neighbours' counts and shares take in part of that weight."], "values": {"filled_shells": {"Ni 3d": {"electrons_per_atom": 8.9, "centre_eV": -3.02, "lower_mark_eV": -4.1, "upper_mark_eV": -2.0}, "Ga 4s": {"electrons_per_atom": 1.0, "centre_eV": -7.56, "lower_mark_eV": -10.5, "upper_mark_eV": -2.9}, "Ga 4p": {"electrons_per_atom": 2.6, "centre_eV": -3.84, "lower_mark_eV": -7.7, "upper_mark_eV": -1.0}, "Al 3p": {"electrons_per_atom": 2.0, "centre_eV": -4.24, "lower_mark_eV": -9.0, "upper_mark_eV": -1.1}}, "states_at_the_fermi_level_per_eV_per_atom": 0.24, "mean_states_per_eV_per_atom_in_ranges_from_the_fermi_level": {"−1.5 to 0 eV": 0.27, "−0.3 to 0 eV": 0.22, "0 to 0.3 eV": 0.25, "0 to 1.5 eV": 0.32}, "shares_at_the_fermi_level_percent": {"Al 3p": 38, "Ga 4p": 16, "Ni 3d": 11, "Ga 4s": 3, "the rest": 33}, "states_at_the_fermi_level_per_eV_per_atom_of_its_element": {"Ni 3d": 0.23, "Ga 4s": 0.028, "Ga 4p": 0.17, "Al 3p": 0.13}}, "structure": {"cell": {"a": 4.138, "b": 5.984, "c": 12.448}, "sites": [["Ni", "2a", 0, 0, 0], ["Ga", "4i", 0, 0, 0.3332], ["Al", "4h", 0, 0.2757, 0.5], ["Al", "8l", 0, 0.2361, 0.1551]], "relaxed_in": "r²SCAN", "starting_structure": "a calculated one from the Alexandria database"}, "ground_state": {"method": "r²SCAN", "program": "our DFT code", "energy_above_hull_meV_per_atom": 14, "magnetic_order": "none"}, "notes_on_the_results": {"notes": ["Within 1.5 eV of the Fermi level the density of states, per eV and atom and averaged over about 0.1 eV, is highest (0.40) at the upper end of that range. Within 1.5 eV of the Fermi level it is lowest (0.22) at −0.15 eV.", "The remaining notes are on the crystal's structure and ground state.", "The crystal's relaxation began in space group C2/m with 9 atoms in the primitive cell, and ended within 0.03 Å of the higher symmetry of space group Immm."]}, "run_times": {"this_property": ["Our DFT code, r²SCAN single point with density of states (9 atoms, 9×9×9 k-mesh, 17×17×17 k-mesh for the density of states): 39 s on 16 vCPUs (Intel Xeon)."]}}